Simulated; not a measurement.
{"formula": "Y2O3", "space_group": "Pnma", "property": "point defect", "of": {"defect": "interstitial H"}, "method": {"name": "HSE06 supercell at one k-point, with the atoms held where r²SCAN left them after a search in PBEsol, and corrected for its size", "program": "VASP 6.6.1, with our DFT code for the band gap and the permittivities, and pydefect 0.10.1 for the correction", "known_error": "Hydrogen's levels were 0.09 eV from measured ones on average in eight semiconductors, though in wide gaps it came out deep where a shallow state is also seen."}, "notes": ["Charges from +1 to −1 were calculated, in a supercell of 120 atoms whose images lie 11.6 Å apart. There, at one mean-value k-point, away from Γ, VASP relaxed twelve defect structures with PBEsol, and then, with r²SCAN, the best at each charge that the defect held. A relaxation stops, often at its first step in the second functional, once it is predicted to gain under 4 meV more in the first or 8 meV in the second, and that gain is counted. One that runs out of steps may have up to 50 meV left. The size correction (after Kumagai and Oba) uses a static permittivity of 20 to 31 by axis.", "Only its likeliest places were calculated, so a lower one may have been missed. Only the nearest neighbours are listed, so longer bonds may be left out.", "The remaining notes are on the crystal's structure and ground state.", "The gap in r²SCAN is typically 20 to 30% too narrow, by our tests."], "caution": "Some of these results are doubtful; see the notes after them.", "structure": {"cell": {"a": 5.975, "b": 3.315, "c": 12.926}, "sites": [["Y", "4c", 0.1822, 0.25, 0.198], ["Y", "4c", 0.2594, 0.25, 0.9492], ["O", "4c", 0.0255, 0.25, 0.3916], ["O", "4c", 0.1287, 0.25, 0.7806], ["O", "4c", 0.3614, 0.25, 0.5631]], "relaxed_in": "r²SCAN", "starting_structure": "a calculated one from the Materials Cloud three-dimensional crystals database, as copied in the data set Massive Atomic Diversity"}, "values": {"host_band_gap_eV": 4.28, "stable_charges": [1, -1], "transition_levels": [{"charges": "+1/-1", "above_valence_band_eV": 3.3, "below_conduction_band_eV": 0.97}]}, "ground_state": {"method": "r²SCAN", "program": "our DFT code", "energy_above_hull_meV_per_atom": 101, "magnetic_order": "none"}, "notes_on_the_results": {"notes": ["VASP then ran HSE06 on three of the defect's structures and on the perfect cell, with the atoms held. Those are the states that were stable in r²SCAN or might become so, and the hybrid hasn't tested any other charge. The valence-band top is the perfect cell's highest level, moved by r²SCAN's step from its k-point to the true top, and the gap of 4.3 eV is HSE06's by our DFT code.", "As the Fermi level rises through the gap, the defect's charge goes from +1 to −1. (+1/−1) lies 3.30 eV above the valence-band top and 0.97 eV below the conduction-band bottom. It takes more than one electron at once (negative U), and there the charge 0 lies 0.96 eV higher by a hydrogen-like estimate.", "Counting from the valence-band top, the study from r²SCAN's energies, in the same gap, has (+1/−1) at 3.28 eV.", "At a charge of +1, it has 1 O at 0.98 Å. At a charge of −1, it has 4 Y at 2.01 to 2.38 Å and 3 O at 2.23 to 2.32 Å.", "HSE06 often makes so wide a gap too narrow, by a few tenths of an eV or, in the widest, by over 2 eV, so levels may lie further from one edge or both than is given, and one just inside the true gap may be missed.", "The remaining notes are on the crystal's structure and ground state.", "The crystal lies 101 meV per atom above another structure of this formula, a measured one (COD 1513300) in space group Ia-3."]}, "run_times": {"this_property": ["Our DFT code, r²SCAN single point (20 atoms, 36 k-points): 11 s on 4 vCPUs (AMD EPYC).", "Our DFT code, HSE06 single point with band energies (20 atoms, 24 k-points, bands at 2 k-points): 54 s on 16 vCPUs (AMD EPYC).", "Our DFT code, r²SCAN single point with band energies (20 atoms, 135 k-points, bands at 4 k-points): 18 s on 4 vCPUs (AMD EPYC).", "Our DFT code, r²SCAN DFPT Γ-point phonons, permittivity and Born charges with their ground state (20 atoms, 36 k-points, further k-points of its own for the field's response): 48 s on 16 vCPUs (AMD EPYC).", "pydefect, finite-size charge corrections, 16 runs: 2 to 3 s each on 4 vCPUs (AMD EPYC), summing to 37 s.", "Its runs, timed or not, include those on the perfect crystal, and the semilocal search for the defect's structures."]}}